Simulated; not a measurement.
{"formula": "La2O2(SO4)", "space_group": "C2/c", "property": "infrared spectrum", "method": {"name": "r²SCAN, from the harmonic vibrations at Γ and the Born charges", "program": "dft", "known_error": "In our tests of r²SCAN on 200 measured infrared and Raman lines of 41 crystals, half of the frequencies were within 1.6% and nine in ten within 7%, soft ones worst, but no intensity was compared with a measurement."}, "notes": ["By symmetry, the optical modes are 13Ag + 14Bg, seen in Raman spectra alone; and 12Au + 12Bu, seen in infrared spectra alone.", "The lines are at their harmonic, transverse frequencies. Stability away from Γ wasn't calculated. Intensities are areas, averaged over directions and for a mole of the formula as it's written. A relative one has the largest as 100, and is null where symmetry forbids the line. Brackets give the direction of the field that is absorbed. Only the main shares of the kinetic energy are given. A line with no motion named may still stretch bonds.", "The remaining notes are on the crystal's structure and ground state.", "The gap in r²SCAN is typically 20 to 30% too narrow, by our tests."], "caution": "Some of these results are doubtful; see the notes after them.", "structure": {"cell": {"a": 14.409, "b": 4.288, "c": 8.389, "beta": 107.05}, "sites": [["La", "8f", 0.1673, 0.0057, 0.0836], ["S", "4e", 0, 0.442, 0.25], ["O", "8f", 0.001, 0.2387, 0.3941], ["O", "8f", 0.0888, 0.3657, 0.7931], ["O", "8f", 0.2473, 0.4869, 0.6236]], "relaxed_in": "r²SCAN", "starting_structure": "a calculated one from the Materials Project"}, "values": {"infrared_active_lines": 24, "strongest_line_cm-1": 294, "its_intensity_km_per_mol": 1177, "total_intensity_km_per_mol": 7200, "highest_polar_longitudinal_frequency_cm-1": 1206, "lines": [{"frequency_cm-1": 85, "symmetry": "Au (∥ b)", "relative_intensity": 4, "raman_active": false, "kinetic_energy": "La 68%, O 25%"}, {"frequency_cm-1": 96, "symmetry": "Bg", "relative_intensity": null, "raman_active": true, "kinetic_energy": "La 84%"}, {"frequency_cm-1": 100, "symmetry": "Ag", "relative_intensity": null, "raman_active": true, "kinetic_energy": "La 94%"}, {"frequency_cm-1": 105, "symmetry": "Bu (⊥ b)", "relative_intensity": 0, "raman_active": false, "kinetic_energy": "La 94%"}, {"frequency_cm-1": 107, "symmetry": "Au (∥ b)", "relative_intensity": 10, "raman_active": false, "kinetic_energy": "O 43%, La 42%"}, {"frequency_cm-1": 112, "symmetry": "Bu (⊥ b)", "relative_intensity": 12, "raman_active": false, "kinetic_energy": "O 54%, La 26%, S 20%", "motion": "shifts SO₄ groups"}, {"frequency_cm-1": 122, "symmetry": "Bg", "relative_intensity": null, "raman_active": true, "kinetic_energy": "La 91%"}, {"frequency_cm-1": 125, "symmetry": "Ag", "relative_intensity": null, "raman_active": true, "kinetic_energy": "La 99%"}, {"frequency_cm-1": 137, "symmetry": "Bg", "relative_intensity": null, "raman_active": true, "kinetic_energy": "O 79%, S 20%", "motion": "shifts SO₄ groups"}, {"frequency_cm-1": 140, "symmetry": "Ag", "relative_intensity": null, "raman_active": true, "kinetic_energy": "O 67%, S 29%", "motion": "shifts SO₄ groups"}, {"frequency_cm-1": 145, "symmetry": "Bu (⊥ b)", "relative_intensity": 13, "raman_active": false, "kinetic_energy": "O 73%, La 15%"}, {"frequency_cm-1": 153, "symmetry": "Bg", "relative_intensity": null, "raman_active": true, "kinetic_energy": "O 58%, La 23%, S 19%", "motion": "shifts SO₄ groups"}, {"frequency_cm-1": 157, "symmetry": "Bu (⊥ b)", "relative_intensity": 7, "raman_active": false, "kinetic_energy": "O 95%", "motion": "turns SO₄ groups"}, {"frequency_cm-1": 170, "symmetry": "Au (∥ b)", "relative_intensity": 0, "raman_active": false, "kinetic_energy": "O 90%", "motion": "turns SO₄ groups"}, {"frequency_cm-1": 171, "symmetry": "Bg", "relative_intensity": null, "raman_active": true, "kinetic_energy": "O 61%, La 22%, S 17%"}, {"frequency_cm-1": 175, "symmetry": "Ag", "relative_intensity": null, "raman_active": true, "kinetic_energy": "O 95%", "motion": "turns SO₄ groups"}, {"frequency_cm-1": 190, "symmetry": "Bg", "relative_intensity": null, "raman_active": true, "kinetic_energy": "La 72%, O 25%"}, {"frequency_cm-1": 194, "symmetry": "Au (∥ b)", "relative_intensity": 0, "raman_active": false, "kinetic_energy": "La 94%"}, {"frequency_cm-1": 196, "symmetry": "Bu (⊥ b)", "relative_intensity": 17, "raman_active": false, "kinetic_energy": "O 76%", "motion": "turns SO₄ groups"}, {"frequency_cm-1": 204, "symmetry": "Ag", "relative_intensity": null, "raman_active": true, "kinetic_energy": "La 96%"}, {"frequency_cm-1": 216, "symmetry": "Bg", "relative_intensity": null, "raman_active": true, "kinetic_energy": "O 98%", "motion": "turns SO₄ groups"}, {"frequency_cm-1": 277, "symmetry": "Au (∥ b)", "relative_intensity": 81, "raman_active": false, "kinetic_energy": "O 92%", "motion": "stretches La–O"}, {"frequency_cm-1": 294, "symmetry": "Bu (⊥ b)", "relative_intensity": 100, "raman_active": false, "kinetic_energy": "O 92%", "motion": "stretches La–O"}, {"frequency_cm-1": 294, "symmetry": "Ag", "relative_intensity": null, "raman_active": true, "kinetic_energy": "O 100%", "motion": "stretches La–O"}, {"frequency_cm-1": 323, "symmetry": "Bg", "relative_intensity": null, "raman_active": true, "kinetic_energy": "O 96%", "motion": "stretches La–O"}, {"frequency_cm-1": 338, "symmetry": "Au (∥ b)", "relative_intensity": 29, "raman_active": false, "kinetic_energy": "O 95%", "motion": "stretches La–O"}, {"frequency_cm-1": 342, "symmetry": "Bu (⊥ b)", "relative_intensity": 6, "raman_active": false, "kinetic_energy": "O 98%", "motion": "stretches La–O"}, {"frequency_cm-1": 356, "symmetry": "Ag", "relative_intensity": null, "raman_active": true, "kinetic_energy": "O 99%", "motion": "stretches La–O"}, {"frequency_cm-1": 397, "symmetry": "Bg", "relative_intensity": null, "raman_active": true, "kinetic_energy": "O 99%", "motion": "stretches La–O"}, {"frequency_cm-1": 400, "symmetry": "Ag", "relative_intensity": null, "raman_active": true, "kinetic_energy": "O 100%", "motion": "stretches La–O"}, {"frequency_cm-1": 433, "symmetry": "Au (∥ b)", "relative_intensity": 0, "raman_active": false, "kinetic_energy": "O 97%", "motion": "stretches La–O"}, {"frequency_cm-1": 434, "symmetry": "Bu (⊥ b)", "relative_intensity": 49, "raman_active": false, "kinetic_energy": "O 91%", "motion": "stretches La–O"}, {"frequency_cm-1": 451, "symmetry": "Au (∥ b)", "relative_intensity": 0, "raman_active": false, "kinetic_energy": "O 100%", "motion": "bends SO₄ groups"}, {"frequency_cm-1": 464, "symmetry": "Ag", "relative_intensity": null, "raman_active": true, "kinetic_energy": "O 100%", "motion": "bends SO₄ groups"}, {"frequency_cm-1": 464, "symmetry": "Bg", "relative_intensity": null, "raman_active": true, "kinetic_energy": "O 95%", "motion": "stretches La–O"}, {"frequency_cm-1": 477, "symmetry": "Ag", "relative_intensity": null, "raman_active": true, "kinetic_energy": "O 100%", "motion": "bends SO₄ groups"}, {"frequency_cm-1": 516, "symmetry": "Au (∥ b)", "relative_intensity": 0, "raman_active": false, "kinetic_energy": "O 99%", "motion": "bends SO₄ groups"}, {"frequency_cm-1": 583, "symmetry": "Au (∥ b)", "relative_intensity": 7, "raman_active": false, "kinetic_energy": "O 74%, S 26%", "motion": "bends SO₄ groups"}, {"frequency_cm-1": 586, "symmetry": "Ag", "relative_intensity": null, "raman_active": true, "kinetic_energy": "O 73%, S 27%", "motion": "bends SO₄ groups"}, {"frequency_cm-1": 607, "symmetry": "Bu (⊥ b)", "relative_intensity": 8, "raman_active": false, "kinetic_energy": "O 76%, S 24%", "motion": "bends SO₄ groups"}, {"frequency_cm-1": 629, "symmetry": "Bg", "relative_intensity": null, "raman_active": true, "kinetic_energy": "O 82%, S 18%", "motion": "bends SO₄ groups"}, {"frequency_cm-1": 633, "symmetry": "Bg", "relative_intensity": null, "raman_active": true, "kinetic_energy": "O 79%, S 21%", "motion": "bends SO₄ groups"}, {"frequency_cm-1": 641, "symmetry": "Bu (⊥ b)", "relative_intensity": 8, "raman_active": false, "kinetic_energy": "O 82%, S 18%", "motion": "bends SO₄ groups"}, {"frequency_cm-1": 986, "symmetry": "Au (∥ b)", "relative_intensity": 1, "raman_active": false, "kinetic_energy": "O 99%", "motion": "stretches S–O symmetrically"}, {"frequency_cm-1": 989, "symmetry": "Ag", "relative_intensity": null, "raman_active": true, "kinetic_energy": "O 99%", "motion": "stretches S–O symmetrically"}, {"frequency_cm-1": 1052, "symmetry": "Bu (⊥ b)", "relative_intensity": 84, "raman_active": false, "kinetic_energy": "O 56%, S 44%", "motion": "stretches S–O antisymmetrically"}, {"frequency_cm-1": 1088, "symmetry": "Au (∥ b)", "relative_intensity": 86, "raman_active": false, "kinetic_energy": "O 57%, S 43%", "motion": "stretches S–O antisymmetrically"}, {"frequency_cm-1": 1088, "symmetry": "Ag", "relative_intensity": null, "raman_active": true, "kinetic_energy": "O 59%, S 41%", "motion": "stretches S–O antisymmetrically"}, {"frequency_cm-1": 1129, "symmetry": "Bg", "relative_intensity": null, "raman_active": true, "kinetic_energy": "O 55%, S 45%", "motion": "stretches S–O antisymmetrically"}, {"frequency_cm-1": 1142, "symmetry": "Bg", "relative_intensity": null, "raman_active": true, "kinetic_energy": "O 54%, S 45%", "motion": "stretches S–O antisymmetrically"}, {"frequency_cm-1": 1147, "symmetry": "Bu (⊥ b)", "relative_intensity": 88, "raman_active": false, "kinetic_energy": "O 55%, S 45%", "motion": "stretches S–O antisymmetrically"}]}, "ground_state": {"method": "r²SCAN", "program": "dft", "energy_above_hull_meV_per_atom": 0, "magnetic_order": "none"}, "notes_on_the_results": {"notes": ["The second strongest line, at 1147 cm⁻¹, is 88% as strong as the strongest, so a small error could make them change places.", "The Born charges, as means over directions and each element's atoms, are 4.10 for La, 3.90 for S and −2.02 for O."]}, "run_times": {"this_property": ["r²SCAN DFPT Γ-point phonons, permittivity and Born charges with their ground state (18 atoms, 36 k-points, 36-point k-mesh for the density and further k-points of its own for the field's response): 34 s on 16 vCPUs (AMD EPYC)."]}}